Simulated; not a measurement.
{"material": "amorphous Bi₅₈Nb₄₂ oxide", "nominal_atomic_percent": {"Bi": 19.86, "Nb": 14.38, "O": 65.75}, "how_its_cells_were_made": "The learned potential PET-MAD-S 1.6 cooled 6 melts of about 99 atoms (starting temperature 3700 to 4300 K) at 81 to 94 K/ps, with its pressure corrected to DFT's, to 45% of their starting temperature, and then to 300 K in a few ps. VASP, in r²SCAN+rVV10 without spin, then relaxed each glass's atoms and volume at 0 K. Springs kept the hot anions from pairing. So fast a quench leaves more disorder than a real glass has, and the composition may really crystallise or unmix.", "cell": "Number 3 of 6. One cell's values scatter about the glass's.", "atoms_in_the_cell": {"Bi": 19, "Nb": 15, "O": 66}, "structure": {"method": "A learned potential's quench, last relaxed in r²SCAN+rVV10 by our DFT code.", "cubic_cell_side_angstrom": 11.743, "positions_angstrom": {"Bi": [[2.34, 1.16, 6.71], [8.28, 0.15, 4.45], [2.44, 9.71, 8.49], [5.69, 11.51, 10.51], [5.52, 11.12, 7.06], [10.95, 7.34, 7.99], [5.26, 8.56, 4.33], [8.73, 11.56, 0.64], [6.44, 2.64, 8.57], [7.75, 3.03, 0.7], [2.21, 6.46, 2.84], [5.68, 11.67, 2.47], [11.17, 3.22, 1.58], [11.26, 1.23, 9.23], [1.6, 3.03, 4.08], [7.25, 5.85, 6.09], [6.68, 8.26, 0.57], [1.54, 6.19, 10.5], [10.64, 8.98, 2.78]], "Nb": [[3.44, 3.1, 9.62], [11.65, 9.76, 10.84], [8.62, 10.73, 8.6], [5.78, 5.48, 2.97], [1.7, 8.93, 5.27], [8.79, 6.27, 2.24], [1.97, 0.37, 0.06], [11.28, 5.84, 4.82], [0.61, 4.19, 7.27], [3.26, 9.52, 1.01], [0.71, 0.1, 2.98], [5.41, 7.66, 8.87], [8.81, 8.91, 5.91], [9.54, 5.47, 10.81], [5.44, 2.73, 5.28]], "O": [[0.12, 11.7, 11.38], [9.5, 9.94, 4.5], [4.21, 9.86, 2.59], [2.7, 4.3, 10.78], [7.81, 0.77, 2.41], [3.6, 2.87, 5.21], [2.29, 3.06, 8.08], [6.56, 3.77, 6.38], [0.81, 0.27, 7.9], [10.73, 9.14, 0.51], [11.19, 3.19, 8.26], [7.2, 8.12, 5.59], [0.58, 7.43, 4.43], [3.51, 7.9, 8.98], [6.82, 0.17, 8.57], [4.83, 4.07, 8.87], [9.91, 7.38, 5.6], [2.26, 7.91, 1.32], [0.82, 10.24, 4.29], [0.86, 2.6, 6.01], [5.55, 6.19, 4.79], [2.3, 1.53, 10.4], [3.06, 7.82, 4.22], [5.15, 1.7, 7.12], [4.62, 8.9, 11.68], [4.02, 5.43, 2.38], [9.44, 4.52, 1.39], [1.9, 0.84, 4.34], [10.71, 11.19, 2.54], [8.4, 3.95, 10.64], [1.63, 10.68, 1.74], [6.25, 7.11, 10.38], [6.69, 10.52, 0.98], [1.58, 1.44, 1.55], [9.42, 6.25, 9.17], [7.9, 5.67, 3.77], [3.77, 11.48, 0.41], [9.65, 1.99, 0.74], [3.11, 9.78, 6.23], [10.51, 6.48, 2.98], [4.03, 11.14, 8.62], [6.73, 10.48, 3.89], [1.08, 5.62, 8.49], [5.87, 3.65, 3.6], [10.52, 10.44, 9.55], [6.21, 1.13, 4.73], [7.34, 1.11, 11.34], [9.38, 8.97, 7.8], [0.8, 8.64, 6.85], [1.96, 10.02, 10.99], [11.42, 5.25, 11.09], [11.48, 1.81, 3.23], [1.26, 5.14, 5.51], [11.28, 4.3, 3.76], [9.39, 0.66, 8.36], [7.99, 10.65, 6.61], [4.98, 1.86, 10.09], [10.76, 5.15, 6.57], [7.96, 10.31, 10.26], [0.29, 8.11, 9.84], [8.91, 6.77, 0.2], [5.79, 7.58, 2.56], [6.13, 9.28, 8.31], [6.92, 5.53, 1.45], [5.82, 6.47, 7.54], [8.62, 8.2, 2.33]]}}, "density": {"method": "The volume that VASP's r²SCAN+rVV10 gave after the learned potential's quench.", "known_error": "It was 4% from the measured density (root mean square) in 45 oxide glasses and dense films.", "g_per_cm3": 6.58}, "thermal_conductivity": {"method": "Calculated by the harmonic theory of Allen and Feldman, in r²SCAN+rVV10 without spin, by our plane-wave PAW DFT code. That relaxed the cell's atoms again at its volume, to 0.003 eV/Å, and found its force constants by perturbation theory, at 500 eV and Γ. They were interpolated to 4×4×4 wavevectors, with the long-ranged forces of the Born charges. A mode's diffusivity sums its couplings to the others by the heat flux, and we gave that sum's delta function a Gaussian's standard deviation of 0.93 meV, which is four spacings of the lower half of the modes. The modes have Bose–Einstein statistics, and the structure is frozen at every temperature. Anharmonicity, the long free paths of sound waves, any electrons' heat and a film's interfaces are left out.", "known_error": "It usually reads low, and it failed its check on films. For about 55 bulk oxide glasses at room temperature, it gave a median 0.8 of the measured value, and 0.65 to 1.1 for eight in ten. About a quarter of those were measured as diffusivities, which we multiplied by our own heat capacities. For 19 oxide and nitride films the median was 0.8 too, but that range was 0.5 to 1.6, and it predicted the changes between one laboratory's films no better than assuming none. In–Zn and In–Ga–Zn oxides read 0.45 to 0.75, and no oxide of Hf or Zr could be checked. Other temperatures are nearly unchecked, and the cold values can be much lower still, as Si₃N₄'s was at 100 K.", "at_300_k_w_per_m_k": 0.546, "along_x_y_and_z_at_300_k_w_per_m_k": [0.498, 0.599, 0.542], "by_temperature_w_per_m_k": {"100 K": 0.275, "150 K": 0.376, "200 K": 0.451, "250 K": 0.506, "300 K": 0.546, "400 K": 0.597, "500 K": 0.626, "600 K": 0.644}}, "dielectric_response": {"method": "Perturbation theory in r²SCAN+rVV10 by our DFT code, on a shifted 2×2×2 mesh, with the ions' part from the harmonic modes at Γ. One soft mode can dominate that part in a cell.", "known_error": "These weren't themselves checked against measurements. In 356 oxide cells both constants were a median 2% above those of a method in VASP, whose static constant erred by about 25% against measured oxides. That one was 1.6 to 1.8 times too high for five of nine films with much La or Zr, and only 0.4 to 0.6 of the four highest measured constants, those of Nb₂O₅, SrTa₂O₆, LaLuO₃ and a bismuth borate.", "electronic_dielectric_constant": 4.81, "static_dielectric_constant": 28.6, "mean_born_charges_e": {"Bi": 4.34, "Nb": 5.84, "O": -2.58}}, "run_times": ["r²SCAN+rVV10 relaxation, perturbation theory with a field and Allen–Feldman sums in our DFT code (100 atoms): 1,067 s on 16 vCPUs (AMD EPYC)."]}